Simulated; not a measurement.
{"material": "amorphous SiO₂/largely crystalline HfO₂ with an oxide layer of 50% Ta and 50% Y", "family": "dipole layers between amorphous silica and largely crystalline hafnia", "design": {"dopant": "Y", "codopant": "Ta", "share": 50}, "added_cations_1e14_per_cm2": {"Ta": 3.63, "Y": 3.63}, "method": "Learned potentials made this structure. NEP89 quenched the two films, and PET-MAD relaxed them, and then, with every mass set to 25 u, melted the middle of the stack at 5000 K, held it at 3200 K for 4.5 ps, cooled it to 1400 K in 9 ps and then to 100 K, and relaxed it. r²SCAN at 500 eV (PAW, Γ point, dipole correction) then relaxed it for up to 12 steps, towards 0.12 eV/Å. Atoms tagged 0 stayed where the potentials put them, and those tagged 2 moved as one body. The undoped stacks' and crystalline oxides' values were calculated beforehand in the DFT code, with the same PAW files. A threshold shift is the vacuum step of a blank, which is the same stack with a layer of HfO₂, less this stack's.", "check_against_measurements": "This method missed its check: for six elements, differences between mean shifts were 0.32 V off, where 0.25 was allowed and predicting no change gives 0.44. That supports a large change's direction, and not its size. The other quantities are unchecked. Measured with Y alone, in other stacks: −0.14 V for 0.1 nm of its oxide, and −0.22 V for 0.7 nm (Zheng et al., IEEE Transactions on Electron Devices, 2022).", "limits": "There is no silicon channel, gate metal or fixed charge, and the layer was put at the interface by hand. The potentials have no explicit long-range electrostatics. PET-MAD's energies favour large dipoles more than r²SCAN's do, so it probably exaggerates differences between layers. The slab's free faces can set its gap. The melt's height is fixed by an assumed volume for each oxide, which the added thickness mostly repeats.", "note": "This is one small glass. Its step scatters from glass to glass by 0.6 to 1.2 V, depending on the layer, so only the mean of many is a prediction. A state's shares are as the DFT code divides it among the atoms, and another division would give other shares.", "zero_of_the_shifts": "The blank only adds HfO₂ to HfO₂, which should shift nothing, yet its vacuum step lies 0.26 ± 0.05 V from that of the stack with no layer, for an unknown cause. So the zero of these shifts is unsure by about that much, and those from the blank were mostly more negative than the measured ones. This layer's mean shift is negative from the blank and positive from the stack with no layer, so the calculation doesn't show which way it moves a threshold.", "threshold_shift_of_all_cells_V": {"mean": -0.255, "standard_error": 0.076, "cells": 125, "mean_from_the_stack_with_no_layer": 0.014}, "r2SCAN": {"vacuum_step_hafnia_less_silica_eV": -0.472, "slab_gap_eV": 3.885, "highest_filled_state_shares": {"O": 0.96, "Si": 0.0, "Hf": 0.04, "Ta": 0.0, "Y": 0.0}, "lowest_empty_state_shares": {"O": 0.38, "Si": 0.01, "Hf": 0.09, "Ta": 0.47, "Y": 0.05}, "threshold_shift_V": -0.276, "largest_force_left_eV_per_angstrom": 0.084, "dopants": {"Ta": {"effective_coordination_number": 4.87, "oxygen_bond_angstrom": 1.927, "share_of_its_oxygens_on_Si": 0.21, "share_of_its_oxygens_on_Hf": 0.58}, "Y": {"effective_coordination_number": 5.26, "oxygen_bond_angstrom": 2.271, "share_of_its_oxygens_on_Si": 0.22, "share_of_its_oxygens_on_Hf": 0.56}}, "Si_O_Si_bridges": 44, "oxygens_on_one_Si": 8, "O_O_bonds": 0}, "structure_from_the_learned_potentials": {"cell_angstrom": [10.5, 10.5, 29.0], "elements": "O Si Si O Si Si O O O O O O O O Si Si O Si O O Si O Si O O O O O O O O O Si Si Si Si O Si O O O O O O O O O Si Si Si O O Si O Si Si Si O O Si O Si O O O O O O O O Si O O O O Hf O Hf Hf O O Hf O O Hf O O O O O O O O O Hf O O O O Hf Hf O Hf Hf Hf O O Hf O Hf O O Hf Hf Hf O Hf O Hf Hf O Hf O O O O O O O O O O O O Hf O O Hf O O Hf Hf O O O O O Ta O Ta O O O Y O O O O Ta O Y O O Y Y O O Ta", "tags": "001111010100100111101010100001111000001110011111100001000101111000001001212112212111211222221112121212211222212222211212111111122121111222211212111111111111111111111111", "positions_angstrom": [[3.792, 8.636, 7.431], [7.759, 6.128, 5.698], [9.619, 1.156, 9.167], [4.762, 9.557, 12.007], [10.377, 8.812, 8.656], [2.037, 9.65, 10.711], [2.529, 9.743, 5.502], [4.26, 5.375, 9.682], [0.84, 8.974, 7.305], [9.641, 7.365, 8.769], [9.82, 1.981, 7.834], [0.315, 0.647, 5.814], [0.795, 8.966, 9.976], [5.934, 2.507, 5.408], [5.158, 8.145, 8.173], [6.16, 10.29, 11.56], [7.82, 3.812, 11.701], [3.199, 1.036, 8.848], [6.282, 1.1, 12.534], [5.305, 6.587, 7.79], [1.561, 1.834, 11.037], [7.894, 6.068, 7.309], [5.092, 6.47, 10.585], [7.062, 10.428, 5.362], [6.421, 3.018, 9.5], [6.581, 5.103, 5.25], [7.075, 1.338, 7.56], [5.059, 8.904, 5.125], [7.426, 7.683, 5.289], [5.23, 7.937, 9.796], [2.426, 8.485, 11.756], [6.157, 0.371, 10.022], [7.889, 3.469, 10.12], [0.003, 4.905, 5.837], [1.467, 10.311, 6.587], [2.9, 5.617, 5.631], [6.392, 8.9, 7.43], [5.436, 4.038, 5.716], [8.558, 4.608, 16.133], [4.328, 6.83, 11.951], [8.581, 1.989, 10.06], [0.161, 3.307, 5.684], [8.515, 2.015, 5.511], [6.46, 5.84, 11.177], [1.797, 0.376, 11.798], [0.472, 1.297, 9.994], [2.826, 2.139, 10.018], [6.717, 4.776, 12.419], [6.101, 1.538, 8.854], [7.073, 1.446, 5.942], [10.377, 5.223, 7.436], [4.625, 1.343, 8.139], [3.629, 8.592, 5.795], [8.665, 4.722, 9.376], [6.535, 8.962, 5.791], [9.963, 1.967, 6.214], [4.356, 5.309, 8.055], [1.127, 3.014, 11.999], [9.2, 5.596, 5.116], [0.888, 3.79, 13.442], [3.171, 10.116, 9.668], [3.902, 8.279, 12.481], [9.348, 10.088, 8.791], [1.372, 5.433, 5.163], [4.016, 4.548, 5.044], [2.956, 5.472, 7.257], [5.168, 4.098, 7.331], [2.117, 0.875, 7.661], [10.282, 2.907, 14.358], [3.246, 7.139, 5.224], [9.157, 5.873, 8.289], [7.224, 5.368, 13.846], [4.32, 7.515, 23.956], [4.401, 3.89, 20.234], [0.823, 10.329, 23.911], [6.198, 10.284, 19.72], [3.664, 8.918, 16.458], [0.822, 3.709, 22.421], [4.323, 8.961, 22.434], [1.838, 9.882, 17.913], [6.074, 5.124, 21.939], [2.729, 5.524, 19.836], [6.305, 9.294, 18.029], [0.68, 7.804, 15.732], [4.321, 3.708, 22.423], [7.529, 6.53, 19.078], [6.408, 2.795, 15.136], [6.074, 10.374, 21.949], [0.821, 5.075, 23.896], [7.82, 10.329, 23.91], [7.824, 5.076, 23.896], [2.572, 5.123, 21.94], [7.795, 9.1, 20.339], [3.039, 6.423, 16.508], [2.397, 10.336, 19.793], [7.819, 2.271, 23.952], [6.047, 8.183, 14.26], [7.819, 7.516, 23.954], [3.855, 2.754, 16.542], [6.071, 6.371, 23.526], [7.587, 7.903, 17.683], [4.32, 2.269, 23.954], [0.822, 8.963, 22.436], [7.793, 2.66, 18.595], [2.791, 4.449, 16.013], [2.572, 2.594, 22.139], [9.572, 7.848, 22.144], [7.822, 8.962, 22.435], [9.57, 10.375, 21.954], [6.184, 5.345, 19.815], [6.071, 7.848, 22.143], [2.571, 10.375, 21.952], [9.571, 6.37, 23.526], [9.57, 1.128, 23.535], [2.571, 6.371, 23.526], [0.822, 9.172, 20.36], [1.963, 7.942, 17.26], [0.822, 2.271, 23.951], [9.547, 10.06, 19.844], [6.071, 1.124, 23.533], [0.672, 4.806, 16.163], [6.491, 4.774, 15.77], [1.018, 10.459, 15.062], [0.49, 1.156, 19.658], [1.161, 3.952, 20.294], [7.551, 3.764, 20.214], [8.127, 1.008, 19.589], [9.571, 2.596, 22.14], [4.326, 10.327, 23.908], [4.492, 6.386, 19.656], [4.323, 5.075, 23.896], [2.885, 1.664, 19.004], [1.719, 6.927, 18.936], [9.288, 9.164, 18.049], [4.628, 7.41, 15.546], [9.572, 5.123, 21.938], [6.07, 2.596, 22.14], [7.82, 3.71, 22.421], [2.572, 7.849, 22.144], [4.278, 9.638, 20.15], [4.42, 2.905, 18.459], [2.572, 1.126, 23.534], [8.396, 8.049, 15.751], [0.822, 7.515, 23.955], [2.6, 4.196, 18.226], [6.177, 4.087, 17.917], [7.354, 9.293, 11.984], [7.812, 8.767, 13.836], [8.183, 10.402, 14.499], [1.051, 2.77, 18.858], [5.371, 3.838, 12.682], [1.108, 2.262, 16.879], [9.796, 3.396, 18.37], [1.135, 8.784, 13.784], [9.558, 8.015, 13.422], [3.979, 1.222, 14.294], [4.624, 5.191, 15.181], [6.266, 6.681, 16.589], [9.966, 3.247, 16.199], [0.301, 5.27, 13.318], [9.599, 10.241, 16.146], [8.765, 1.784, 16.747], [5.859, 1.554, 18.729], [2.786, 0.678, 16.125], [9.756, 6.239, 14.949], [2.296, 3.72, 14.235], [3.348, 8.112, 13.979], [5.387, 2.225, 13.721]]}, "structure_after_r2SCAN": {"cell_angstrom": [10.5, 10.5, 29.0], "elements": "O Si Si O Si Si O O O O O O O O Si Si O Si O O Si O Si O O O O O O O O O Si Si Si Si O Si O O O O O O O O O Si Si Si O O Si O Si Si Si O O Si O Si O O O O O O O O Si O O O O Hf O Hf Hf O O Hf O O Hf O O O O O O O O O Hf O O O O Hf Hf O Hf Hf Hf O O Hf O Hf O O Hf Hf Hf O Hf O Hf Hf O Hf O O O O O O O O O O O O Hf O O Hf O O Hf Hf O O O O O Ta O Ta O O O Y O O O O Ta O Y O O Y Y O O Ta", "tags": "001111010100100111101010100001111000001110011111100001000101111000001001212112212111211222221112121212211222212222211212111111122121111222211212111111111111111111111111", "positions_angstrom": [[3.792, 8.636, 7.431], [7.759, 6.128, 5.698], [9.639, 1.166, 9.182], [4.892, 9.619, 11.95], [10.394, 8.805, 8.666], [2.104, 9.602, 10.671], [2.529, 9.743, 5.502], [4.262, 5.393, 9.686], [0.84, 8.974, 7.305], [9.642, 7.368, 8.761], [9.82, 1.981, 7.834], [0.315, 0.647, 5.814], [0.846, 8.926, 9.966], [5.934, 2.507, 5.408], [5.158, 8.145, 8.173], [6.265, 10.401, 11.532], [7.876, 3.856, 11.68], [3.212, 1.021, 8.835], [6.349, 1.252, 12.447], [5.305, 6.587, 7.79], [1.611, 1.82, 11.043], [7.894, 6.068, 7.309], [5.137, 6.486, 10.56], [7.062, 10.428, 5.362], [6.433, 3.044, 9.488], [6.581, 5.103, 5.25], [7.075, 1.338, 7.56], [5.059, 8.904, 5.125], [7.426, 7.683, 5.289], [5.216, 7.958, 9.785], [2.574, 8.462, 11.696], [6.197, 0.397, 9.977], [7.906, 3.475, 10.108], [0.003, 4.905, 5.837], [1.467, 10.311, 6.587], [2.9, 5.617, 5.631], [6.392, 8.9, 7.43], [5.436, 4.038, 5.716], [8.8, 4.915, 15.972], [4.49, 6.861, 11.984], [8.583, 1.991, 10.057], [0.161, 3.307, 5.684], [8.515, 2.015, 5.511], [6.562, 5.894, 11.033], [1.837, 0.328, 11.773], [0.478, 1.32, 10.031], [2.858, 2.108, 10.01], [6.828, 4.917, 12.343], [6.103, 1.566, 8.842], [7.073, 1.446, 5.942], [10.377, 5.223, 7.436], [4.625, 1.343, 8.139], [3.629, 8.592, 5.795], [8.683, 4.714, 9.353], [6.535, 8.962, 5.791], [9.963, 1.967, 6.214], [4.356, 5.309, 8.055], [1.284, 3.021, 12.009], [9.2, 5.596, 5.116], [1.096, 3.938, 13.377], [3.213, 10.094, 9.626], [4.055, 8.335, 12.436], [9.387, 10.092, 8.817], [1.372, 5.433, 5.163], [4.016, 4.548, 5.044], [2.956, 5.472, 7.257], [5.168, 4.098, 7.331], [2.117, 0.875, 7.661], [10.541, 3.067, 14.349], [3.246, 7.139, 5.224], [9.157, 5.873, 8.289], [7.377, 5.587, 13.709], [4.63, 7.914, 23.854], [4.692, 4.25, 20.118], [1.132, 10.728, 23.809], [6.502, 10.615, 19.622], [3.897, 9.225, 16.376], [1.132, 4.108, 22.319], [4.632, 9.36, 22.332], [2.102, 10.199, 17.839], [6.384, 5.523, 21.837], [3.021, 5.877, 19.723], [6.613, 9.616, 17.925], [0.93, 8.054, 15.611], [4.631, 4.107, 22.321], [7.826, 6.847, 18.986], [6.595, 3.038, 15.045], [6.384, 10.773, 21.847], [1.131, 5.473, 23.794], [8.129, 10.727, 23.808], [8.134, 5.474, 23.794], [2.882, 5.522, 21.838], [8.102, 9.446, 20.239], [3.278, 6.72, 16.459], [2.698, 10.675, 19.701], [8.129, 2.67, 23.85], [6.272, 8.453, 14.192], [8.129, 7.914, 23.852], [4.111, 3.065, 16.438], [6.381, 6.77, 23.424], [7.875, 8.207, 17.59], [4.63, 2.668, 23.852], [1.132, 9.361, 22.334], [8.056, 2.989, 18.535], [3.034, 4.75, 15.909], [2.882, 2.993, 22.036], [9.882, 8.247, 22.042], [8.131, 9.361, 22.333], [9.88, 10.773, 21.852], [6.46, 5.687, 19.714], [6.381, 8.246, 22.041], [2.881, 10.774, 21.849], [9.881, 6.768, 23.424], [9.88, 1.526, 23.433], [2.881, 6.769, 23.424], [1.123, 9.526, 20.265], [2.188, 8.255, 17.158], [1.131, 2.67, 23.848], [9.849, 10.391, 19.743], [6.381, 1.522, 23.431], [0.916, 5.114, 16.039], [6.714, 5.03, 15.678], [1.222, 10.747, 15.029], [0.789, 1.507, 19.594], [1.45, 4.327, 20.191], [7.843, 4.121, 20.116], [8.422, 1.336, 19.491], [9.88, 2.994, 22.038], [4.635, 10.726, 23.806], [4.782, 6.734, 19.49], [4.632, 5.473, 23.794], [3.172, 1.994, 18.894], [1.978, 7.266, 18.852], [9.566, 9.498, 17.93], [4.874, 7.698, 15.516], [9.882, 5.522, 21.836], [6.38, 2.994, 22.038], [8.13, 4.109, 22.319], [2.882, 8.248, 22.042], [4.581, 9.983, 20.054], [4.697, 3.236, 18.356], [2.881, 1.524, 23.432], [8.643, 8.343, 15.642], [1.131, 7.914, 23.853], [2.878, 4.525, 18.121], [6.456, 4.396, 17.808], [7.524, 9.475, 11.907], [8.04, 9.013, 13.762], [8.388, 10.684, 14.355], [1.339, 3.113, 18.786], [5.456, 4.028, 12.633], [1.376, 2.604, 16.814], [10.074, 3.734, 18.28], [1.355, 9.099, 13.721], [9.796, 8.284, 13.316], [4.112, 1.444, 14.213], [4.859, 5.499, 15.102], [6.534, 6.956, 16.511], [10.206, 3.558, 16.145], [0.449, 5.384, 13.178], [9.774, 10.587, 16.025], [8.999, 2.104, 16.689], [6.132, 1.891, 18.674], [2.979, 0.99, 16.097], [10.018, 6.495, 14.794], [2.528, 3.983, 14.133], [3.533, 8.291, 13.946], [5.538, 2.422, 13.667]]}, "run_times": ["melt and quench of 2 cells with the learned potential PET-MAD, 64 runs (168 atoms): 2,266 to 6,217 s each on 4 vCPUs (AMD EPYC, Intel Xeon).", "r²SCAN relaxation, 128 runs (168 atoms): 132 to 744 s each on 16 vCPUs (AMD EPYC, Intel Xeon).", "HSE06 single point, 4 runs (168 atoms): 416 to 631 s each on 16 vCPUs (AMD EPYC)."]}